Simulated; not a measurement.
{"formula": "Ge", "space_group": "Fd-3m", "property": "point defect", "of": {"defect": "interstitial Na"}, "method": {"name": "HSE06 supercell at one k-point, with the atoms relaxed from where r²SCAN left them after a search in PBEsol, and corrected for its size, with r²SCAN's changes of energy in a larger supercell of 128 atoms", "program": "VASP 6.6.1, with our DFT code for the band gap and the permittivities, and pydefect 0.10.1 for the correction", "known_error": "This sort of defect wasn't checked systematically, but donors' levels deeper than 0.1 eV were 0.3 eV from measured ones on average, and anion vacancies' 0.5 eV; those tests had no larger supercell and no relaxation in the hybrid. This method failed a later check on impurities in Ge, which was that check's only host with a gap under 1 eV. It missed 9 of 19 measured levels, and we allowed at most a fifth. With each missed one put at a band edge, it was off by 31% of the gap on average, and a guess of mid-gap by 24%. That leaves out 11 more, which it hadn't settled or hadn't been run for."}, "notes": ["A shallow level's depth isn't the hybrid's own, since the model takes its mass and permittivity from the study in r²SCAN."], "caution": "Some of these results are doubtful; see the notes after them.", "values": {"host_band_gap_eV": 0.77, "stable_charges": [1, 0], "transition_levels": [{"charges": "+1/0", "above_valence_band_eV": 0.77, "below_conduction_band_eV": 0.0, "kind": "shallow donor"}]}, "structure": {"origin_choice": 2, "cell": {"a": 5.673}, "sites": [["Ge", "8a", 0.125, 0.125, 0.125]], "relaxed_in": "r²SCAN", "starting_structure": "a measured one from the Crystallography Open Database"}, "ground_state": {"method": "r²SCAN", "program": "our DFT code", "energy_above_hull_meV_per_atom": 0, "magnetic_order": "none"}, "notes_on_the_results": {"notes": ["Charges from +1 to −1 were calculated, in a supercell of 54 atoms whose images lie 12.0 Å apart. There, at one mean-value k-point, away from Γ, VASP relaxed six defect structures with PBEsol, and then, with r²SCAN, the best at each charge that the defect held. A relaxation stops, often at its first step in the second functional, once it is predicted to gain under 4 meV more in the first or 8 meV in the second, and that gain is counted. One that runs out of steps may have up to 50 meV left. The size correction (after Kumagai and Oba) uses a static permittivity of 17.5. Across a direct gap of only 0.37 eV that permittivity may be too large, and so the correction too small.", "VASP then relaxed the perfect cell and three of the defect's structures in HSE06, on the same lattice. The perfect cell's atoms hardly moved. The valence-band top is the perfect cell's highest level, moved by r²SCAN's step from its k-point to the true top, and the gap of 0.8 eV is HSE06's by our DFT code.", "With r²SCAN, VASP also relaxed the states that are stable or nearly so in a larger supercell, of 128 atoms whose images lie 16.0 Å apart, and corrected them likewise. That changed their energies by −0.02 eV at +1. HSE06 wasn't run in that cell, and its energies at those charges are given the same changes.", "As the Fermi level rises through the gap, the defect's charge goes from +1 to 0. (+1/0) is shallow: no deeper state of its electron was found, and a hydrogen-like model with a calculated band mass of 0.048 free-electron masses binds it by under 0.01 eV. No negative state was found to be stable in the gap.", "Counting from the valence-band top, the study from r²SCAN's energies, in the same gap, has (+1/0) shallow, under 0.01 eV from the conduction-band bottom by a hydrogen-like model.", "At a charge of +1, it has 10 Ge at 2.58 to 2.89 Å.", "In HSE06 some of the charge is in a band at a charge of 0 and −1, so those are left out.", "The defect's own relaxation in HSE06 gained 0.00 eV at +1.", "These further numbers aren't settled. A state at a charge of 0 isn't counted, since some of the charge is in a band. If it is counted, then by HSE06's own states, at +1, 0 and −1, (+1/0) lies 0.53 eV inside the conduction band. The energy of so spread an electron depends on the cell. At its one k-point, the perfect crystal's lowest empty level lies 0.78 eV above the conduction-band bottom, and the electron gains up to 0.11 eV by exchange with itself.", "Only its likeliest places were calculated, so a lower one may have been missed. With so narrow a gap in r²SCAN the bands are far from parabolic, so the band mass is rough, and so is a shallow level's depth. Only the nearest neighbours are listed, so longer bonds may be left out.", "The functionals r²SCAN, HSE06 and DD-RSH-CAM agree that this defect can turn positive (a donor level), and that it is stable at a charge of +1 and 0. A level counts here however deep it is, and needn't dope the crystal. The one level that can be compared is (+1/0): r²SCAN, HSE06 and DD-RSH-CAM make it shallow by the same hydrogen-like model, and differ by 1% of the gap. These results aren't independent: each hybrid starts from r²SCAN's structures and spins and tries no other charge, and r²SCAN takes HSE06's band edges.", "Across a series of dopants between the atoms in this crystal, r²SCAN, HSE06 and DD-RSH-CAM mostly agree on the trend of the levels that all three give as values. Among 8 dopants, 22 pairs of those levels have the same charges and lie at least 5% of the gap apart in some functional, and all three put 20 of these pairs in the same order. That leaves out any level that one of them doesn't settle, on which they may agree less. On whether a dopant can turn positive, negative, both or neither anywhere in the gap, they agree for 12 of the 14 whose stable charges all three give.", "The remaining notes are on the crystal's structure and ground state.", "In r²SCAN, a gap as narrow as this crystal's is often half the real one, or less."]}, "run_times": {"this_property": ["Our DFT code, r²SCAN single point (2 atoms, 6×6×6 k-mesh): 4 s on 4 vCPUs (Intel Xeon).", "Our DFT code, HSE06 single point with band energies (2 atoms, 7×7×7 k-mesh, bands at 3 k-points): 10 s on 16 vCPUs (AMD EPYC).", "Our DFT code, r²SCAN single point with band energies (2 atoms, 7×7×7 k-mesh, bands at 4 k-points): 5 s on 4 vCPUs (Intel Xeon).", "Our DFT code, r²SCAN DFPT Γ-point phonons, permittivity and Born charges with their ground state (2 atoms, 9×9×9 k-mesh, further k-points of its own for the field's response): 20 s on 4 vCPUs (Intel Xeon).", "pydefect, finite-size charge corrections, 9 runs: 2 to 3 s each on 4 vCPUs (AMD EPYC), summing to 21 s.", "Its runs, timed or not, include those on the perfect crystal, and the semilocal search for the defect's structures."]}}